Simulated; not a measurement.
{"formula": "Sr2Au3Ga", "space_group": "Fmmm", "property": "electric field gradients and quadrupole couplings", "method": {"name": "r²SCAN", "program": "dft", "known_error": "These runs use's own PAW data, which differ from the ground state's."}, "notes": ["The gradients are for atoms at rest. Vzz is the tensor's principal value of largest size. A coupling is the size of eQVzz/h, for the isotope's tabulated quadrupole moment Q (Stone, IAEA, INDC(NDS)-0833, 2021). A site's number counts its element's sites in the structure's order.", "Spin–orbit coupling is left out, which can move the gradients at and beside Au. In our tests it moved some heavy elements' by next to nothing, and Bi's in Bi₂Se₃ by over half."], "caution": "Some of these results are doubtful; see the notes after them.", "values": {"sites": {"Sr1": {"Vzz_1e21_V_per_m2": -2.07, "asymmetry": 0.29, "isotope": "87Sr", "quadrupole_coupling_size_MHz": 15.3, "highest_NQR_line_MHz": 2.53}, "Sr2": {"Vzz_1e21_V_per_m2": -3.02, "asymmetry": 0.06, "isotope": "87Sr", "quadrupole_coupling_size_MHz": 22.3, "highest_NQR_line_MHz": 3.71}, "Au1": {"Vzz_1e21_V_per_m2": 27.1, "asymmetry": 0.36, "Vzz_axis": "along a", "isotope": "197Au", "quadrupole_coupling_size_MHz": 358, "highest_NQR_line_MHz": 183}, "Au2": {"Vzz_1e21_V_per_m2": 33.1, "asymmetry": 0.38, "Vzz_axis": "along a", "isotope": "197Au", "quadrupole_coupling_size_MHz": 438, "highest_NQR_line_MHz": 224}, "Ga": {"Vzz_1e21_V_per_m2": 11.4, "asymmetry": 0.11, "isotope": "69Ga", "quadrupole_coupling_size_MHz": 47.3, "highest_NQR_line_MHz": 23.7}}}, "structure": {"cell": {"a": 8.229, "b": 9.273, "c": 15.981}, "sites": [["Sr", "8f", 0.25, 0.25, 0.25], ["Sr", "8g", 0.2412, 0, 0], ["Au", "8i", 0, 0, 0.1733], ["Au", "16m", 0, 0.2374, 0.4132], ["Ga", "8i", 0, 0, 0.333]], "relaxed_in": "r²SCAN", "starting_structure": "a calculated one from the Alexandria database"}, "ground_state": {"method": "r²SCAN", "program": "dft", "energy_above_hull_meV_per_atom": 16, "magnetic_order": "none"}, "notes_on_the_results": {"notes": ["By Löwdin's projections in the DFT code, Au1's d orbitals hold 9.68 electrons, and dxy + dx²−y² − (dxz + dyz)/2 − dz² is −0.03, with z along the axis of Vzz; Au2's d orbitals hold 9.68 electrons, and dxy + dx²−y² − (dxz + dyz)/2 − dz² is −0.04, with z along the axis of Vzz. These counts move charge from anions to cations, so they compare only between sites with like neighbours, and to about 0.03 electron. A positive imbalance makes Vzz more positive, but uneven p orbitals, which aren't counted, often outweigh it.", "The gradient at Au1 and Au2 is less sure than the known error says. Those of linear gold(I) were 11 to 38% too small, and those of square-planar gold(III) up to 1.9 mm/s off, most of all where the measured one is near zero.", "At Sr1, Sr2 and Ga, a coarser mesh of k-points may change the gradient by up to a quarter, or by 0.04 × 10²¹ V/m² where it is small.", "The remaining notes are on the crystal's structure and ground state.", "Another structure of this formula, one from Alexandria in space group Pmm2, lies 11 meV per atom below the crystal."]}, "run_times": {"this_property": ["r²SCAN single point with electric field gradients (12 atoms, 720 k-points): 88 s on 4 vCPUs (Intel Xeon).", "r²SCAN single point with electric field gradients on a coarser k-mesh as a check (12 atoms, 288 k-points): 76 s on 4 vCPUs (Intel Xeon).", "r²SCAN single point (12 atoms, 288 k-points): 14 s on 16 vCPUs (AMD EPYC).", "Together these used 15 vCPU-minutes."]}}